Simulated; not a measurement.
{"material": "amorphous Si₀.₆Ba₀.₄O₁.₆ on GaN", "family": "amorphous insulators on GaN and silicon carbide", "design": {"channel": "GaN", "host": "Si", "guest": "Ba", "share": 0.4, "nitrogen": 0}, "what": "one periodic stack of amorphous Si₀.₆Ba₀.₄O₁.₆ and GaN(0001), with two interfaces", "formula": "Ba17Ga120H18N120O78Si26", "method": "Quenched from the melt with the learned potential PET-MAD, and partly relaxed in r²SCAN with the channel's inner planes held. The barriers use this stack's line-up, HSE06 edges for the channel, and dielectric-dependent PBE0 edges for the vibrating glass. The channel is two mirrored halves, whose backs are capped with hydrogen and face each other across a gap.", "check_against_measurements": {"summary": "Barriers for holes were compared with 18 photoemission values from three groups, mostly of simple oxides on GaN. A change of insulator within one group's values was 0.63 eV off, against 1.03 eV for predicting no change, but among the metal oxides alone it was hardly better than predicting no change. Barriers for electrons failed the same check (1.6 eV off, no better than no change), and oxynitrides, the interface's own dipole and the other properties are unchecked.", "properties": {"barrier for holes": {"bar": "missed, with an error in a change of 0.63 eV, where 0.5 was allowed and predicting no change gives 1.03", "least_change_taken_as_resolved": "0.65 eV"}}, "failed": {"barrier for electrons": "an error in a change of 1.63 eV, against a bar of 0.50 and 1.60 for predicting no change"}}, "known_limit": "Against 12 measured cases on GaN and SiC, ten of this method's conduction edges were within about 0.8 eV, as often high as low. MgO's was about 3 eV too low, and that of an oxide of Al and Ti 1.5 eV too high. So a change in the barrier for electrons between insulators was no better than predicting none.", "caveats": ["By our own rule, a cell is partly crystallised if its cations' strongest Bragg peak is over half a perfect crystal's. Glassy ones have 0.15 to 0.4 of it, and some lie between.", "The hybrid's gaps of these glasses can miss those of real films by about 2 eV either way. Silica's is 9.9 eV against a measured 8.9 (Afanas'ev and Stesmans, 2000), and MgO's barriers on GaN are 2.3 eV for holes and 0.1 for electrons, against a measured 1.2 and 2.8 (Supardan and colleagues, 2019)."], "against_photoemission": "This very pair wasn't compared. In the check's SiO₂ on GaN, the barrier for holes is within 0.1 eV of the median of 2 series of measurements (whose values span 1.2 eV). This design may miss by another amount.", "quench_ps": 13.8, "partly_crystallised": false, "strongest_bragg_peak_of_the_cations": 0.204, "barriers_ev": {"electrons": 2.079, "holes": 2.071}, "r2scan_gap_at_one_k_point_ev": 1.788, "largest_force_left_ev_angstrom": 0.077, "structure_from_learned_potential": {"lattice_angstrom": [[9.567, 5.524, 0.0], [-9.567, 5.524, 0.0], [0.0, 0.0, 50.035]], "sites_fractional": [["Ga", 0.008, 0.5002, 0.5608], ["Ga", 0.1588, 0.824, 0.5614], ["Ga", 0.0048, 0.0127, 0.5615], ["Ga", 0.171, 0.3365, 0.5564], ["Ga", 0.3384, 0.6702, 0.5589], ["Ga", 0.3355, 0.1701, 0.5596], ["Ga", 0.502, 0.5027, 0.5599], ["Ga", 0.6705, 0.8393, 0.5622], ["Ga", 0.5044, 0.0015, 0.5624], ["Ga", 0.6695, 0.3367, 0.5613], ["Ga", 0.8351, 0.6699, 0.5592], ["Ga", 0.8344, 0.1686, 0.5612], ["N", 0.1692, 0.6674, 0.5469], ["N", 0.3316, 0.9962, 0.5506], ["N", 0.171, 0.1696, 0.546], ["N", 0.339, 0.5034, 0.5462], ["N", 0.504, 0.8372, 0.5479], ["N", 0.503, 0.3352, 0.5475], ["N", 0.6699, 0.6726, 0.548], ["N", 0.8364, 0.0035, 0.5479], ["N", 0.6668, 0.1702, 0.5483], ["N", 0.8405, 0.5035, 0.5486], ["N", 0.0008, 0.8405, 0.549], ["N", 0.9999, 0.331, 0.547], ["Ga", 0.1667, 0.6666, 0.5085], ["Ga", 0.3335, 0.9989, 0.5098], ["Ga", 0.1668, 0.1662, 0.5079], ["Ga", 0.3348, 0.5009, 0.5079], ["Ga", 0.5012, 0.8344, 0.5091], ["Ga", 0.5006, 0.3336, 0.5088], ["Ga", 0.6669, 0.6683, 0.5089], ["Ga", 0.8337, 0.0004, 0.5092], ["Ga", 0.6665, 0.1671, 0.5093], ["Ga", 0.8343, 0.4999, 0.5091], ["Ga", 0.0004, 0.8351, 0.5092], ["Ga", 0.9988, 0.3324, 0.5083], ["N", 0.0, 0.5, 0.4961], ["N", 0.1667, 0.8333, 0.4961], ["N", 0.0, 0.0, 0.4961], ["N", 0.1667, 0.3333, 0.4961], ["N", 0.3333, 0.6667, 0.4961], ["N", 0.3333, 0.1667, 0.4961], ["N", 0.5, 0.5, 0.4961], ["N", 0.6667, 0.8333, 0.4961], ["N", 0.5, 0.0, 0.4961], ["N", 0.6667, 0.3333, 0.4961], ["N", 0.8333, 0.6667, 0.4961], ["N", 0.8333, 0.1667, 0.4961], ["Ga", 0.0, 0.5, 0.4569], ["Ga", 0.1667, 0.8333, 0.4569], ["Ga", 0.0, 0.0, 0.4569], ["Ga", 0.1667, 0.3333, 0.4569], ["Ga", 0.3333, 0.6667, 0.4569], ["Ga", 0.3333, 0.1667, 0.4569], ["Ga", 0.5, 0.5, 0.4569], ["Ga", 0.6667, 0.8333, 0.4569], ["Ga", 0.5, 0.0, 0.4569], ["Ga", 0.6667, 0.3333, 0.4569], ["Ga", 0.8333, 0.6667, 0.4569], ["Ga", 0.8333, 0.1667, 0.4569], ["N", 0.1667, 0.6667, 0.4441], ["N", 0.3333, 1.0, 0.4441], ["N", 0.1667, 0.1667, 0.4441], ["N", 0.3333, 0.5, 0.4441], ["N", 0.5, 0.8333, 0.4441], ["N", 0.5, 0.3333, 0.4441], ["N", 0.6667, 0.6667, 0.4441], ["N", 0.8333, 1.0, 0.4441], ["N", 0.6667, 0.1667, 0.4441], ["N", 0.8333, 0.5, 0.4441], ["N", 0.0, 0.8333, 0.4441], ["N", 1.0, 0.3333, 0.4441], ["Ga", 0.1667, 0.6667, 0.405], ["Ga", 0.3333, 1.0, 0.405], ["Ga", 0.1667, 0.1667, 0.405], ["Ga", 0.3333, 0.5, 0.405], ["Ga", 0.5, 0.8333, 0.405], ["Ga", 0.5, 0.3333, 0.405], ["Ga", 0.6667, 0.6667, 0.405], ["Ga", 0.8333, 1.0, 0.405], ["Ga", 0.6667, 0.1667, 0.405], ["Ga", 0.8333, 0.5, 0.405], ["Ga", 0.0, 0.8333, 0.405], ["Ga", 1.0, 0.3333, 0.405], ["N", 0.0, 0.5, 0.3922], ["N", 0.1667, 0.8333, 0.3922], ["N", 0.0, 0.0, 0.3922], ["N", 0.1667, 0.3333, 0.3922], ["N", 0.3333, 0.6667, 0.3922], ["N", 0.3333, 0.1667, 0.3922], ["N", 0.5, 0.5, 0.3922], ["N", 0.6667, 0.8333, 0.3922], ["N", 0.5, 0.0, 0.3922], ["N", 0.6667, 0.3333, 0.3922], ["N", 0.8333, 0.6667, 0.3922], ["N", 0.8333, 0.1667, 0.3922], ["Ga", 0.0, 0.5, 0.3531], ["Ga", 0.1667, 0.8333, 0.3531], ["Ga", 0.0, 0.0, 0.3531], ["Ga", 0.1667, 0.3333, 0.3531], ["Ga", 0.3333, 0.6667, 0.3531], ["Ga", 0.3333, 0.1667, 0.3531], ["Ga", 0.5, 0.5, 0.3531], ["Ga", 0.6667, 0.8333, 0.3531], ["Ga", 0.5, 0.0, 0.3531], ["Ga", 0.6667, 0.3333, 0.3531], ["Ga", 0.8333, 0.6667, 0.3531], ["Ga", 0.8333, 0.1667, 0.3531], ["N", 0.1667, 0.6667, 0.3403], ["N", 0.3333, 1.0, 0.3403], ["N", 0.1667, 0.1667, 0.3403], ["N", 0.3333, 0.5, 0.3403], ["N", 0.5, 0.8333, 0.3403], ["N", 0.5, 0.3333, 0.3403], ["N", 0.6667, 0.6667, 0.3403], ["N", 0.8333, 1.0, 0.3403], ["N", 0.6667, 0.1667, 0.3403], ["N", 0.8333, 0.5, 0.3403], ["N", 0.0, 0.8333, 0.3403], ["N", 1.0, 0.3333, 0.3403], ["H", 0.3333, 1.0, 0.32], ["H", 0.1667, 0.1667, 0.32], ["H", 0.3333, 0.5, 0.32], ["H", 0.5, 0.8333, 0.32], ["H", 0.6667, 0.6667, 0.32], ["H", 0.6667, 0.1667, 0.32], ["H", 0.8333, 0.5, 0.32], ["H", 0.0, 0.8333, 0.32], ["H", 1.0, 0.3333, 0.32], ["Ga", 0.9927, 0.5, 0.998], ["Ga", 0.1659, 0.8288, 0.9991], ["Ga", 0.0097, 0.0016, 0.9995], ["Ga", 0.1677, 0.3344, 0.9984], ["Ga", 0.3302, 0.6622, 0.0014], ["Ga", 0.3323, 0.166, 0.0104], ["Ga", 0.5015, 0.497, 0.9967], ["Ga", 0.663, 0.8297, 0.9998], ["Ga", 0.5007, 0.997, 0.9997], ["Ga", 0.6631, 0.3253, 0.9967], ["Ga", 0.8336, 0.6746, 0.9999], ["Ga", 0.8451, 0.168, 0.9991], ["N", 0.1624, 0.663, 0.0131], ["N", 0.334, 0.9977, 0.0132], ["N", 0.1673, 0.1705, 0.015], ["N", 0.3356, 0.4976, 0.0119], ["N", 0.4988, 0.8312, 0.0133], ["N", 0.5021, 0.3322, 0.0131], ["N", 0.6626, 0.6637, 0.0127], ["N", 0.8368, 0.996, 0.0118], ["N", 0.6716, 0.1622, 0.0113], ["N", 0.8245, 0.4996, 0.0116], ["N", 0.0057, 0.8352, 0.0129], ["N", 0.0028, 0.3378, 0.0126], ["Ga", 0.1652, 0.6652, 0.0516], ["Ga", 0.3333, 0.9965, 0.0528], ["Ga", 0.1639, 0.1675, 0.0534], ["Ga", 0.3339, 0.4989, 0.051], ["Ga", 0.5003, 0.8328, 0.0519], ["Ga", 0.5044, 0.3374, 0.0523], ["Ga", 0.6659, 0.666, 0.0513], ["Ga", 0.8335, 0.9995, 0.0511], ["Ga", 0.668, 0.1667, 0.0508], ["Ga", 0.8324, 0.5, 0.0507], ["Ga", 0.0009, 0.8336, 0.0517], ["Ga", 0.0006, 0.3347, 0.0512], ["N", 0.0, 0.5, 0.0647], ["N", 0.1667, 0.8333, 0.0647], ["N", 0.0, 0.0, 0.0647], ["N", 0.1667, 0.3333, 0.0647], ["N", 0.3333, 0.6667, 0.0647], ["N", 0.3333, 0.1667, 0.0647], ["N", 0.5, 0.5, 0.0647], ["N", 0.6667, 0.8333, 0.0647], ["N", 0.5, 0.0, 0.0647], ["N", 0.6667, 0.3333, 0.0647], ["N", 0.8333, 0.6667, 0.0647], ["N", 0.8333, 0.1667, 0.0647], ["Ga", 0.0, 0.5, 0.1038], ["Ga", 0.1667, 0.8333, 0.1038], ["Ga", 0.0, 0.0, 0.1038], ["Ga", 0.1667, 0.3333, 0.1038], ["Ga", 0.3333, 0.6667, 0.1038], ["Ga", 0.3333, 0.1667, 0.1038], ["Ga", 0.5, 0.5, 0.1038], ["Ga", 0.6667, 0.8333, 0.1038], ["Ga", 0.5, 0.0, 0.1038], ["Ga", 0.6667, 0.3333, 0.1038], ["Ga", 0.8333, 0.6667, 0.1038], ["Ga", 0.8333, 0.1667, 0.1038], ["N", 0.1667, 0.6667, 0.1166], ["N", 0.3333, 1.0, 0.1166], ["N", 0.1667, 0.1667, 0.1166], ["N", 0.3333, 0.5, 0.1166], ["N", 0.5, 0.8333, 0.1166], ["N", 0.5, 0.3333, 0.1166], ["N", 0.6667, 0.6667, 0.1166], ["N", 0.8333, 1.0, 0.1166], ["N", 0.6667, 0.1667, 0.1166], ["N", 0.8333, 0.5, 0.1166], ["N", 0.0, 0.8333, 0.1166], ["N", 1.0, 0.3333, 0.1166], ["Ga", 0.1667, 0.6667, 0.1557], ["Ga", 0.3333, 1.0, 0.1557], ["Ga", 0.1667, 0.1667, 0.1557], ["Ga", 0.3333, 0.5, 0.1557], ["Ga", 0.5, 0.8333, 0.1557], ["Ga", 0.5, 0.3333, 0.1557], ["Ga", 0.6667, 0.6667, 0.1557], ["Ga", 0.8333, 1.0, 0.1557], ["Ga", 0.6667, 0.1667, 0.1557], ["Ga", 0.8333, 0.5, 0.1557], ["Ga", 0.0, 0.8333, 0.1557], ["Ga", 1.0, 0.3333, 0.1557], ["N", 0.0, 0.5, 0.1685], ["N", 0.1667, 0.8333, 0.1685], ["N", 0.0, 0.0, 0.1685], ["N", 0.1667, 0.3333, 0.1685], ["N", 0.3333, 0.6667, 0.1685], ["N", 0.3333, 0.1667, 0.1685], ["N", 0.5, 0.5, 0.1685], ["N", 0.6667, 0.8333, 0.1685], ["N", 0.5, 0.0, 0.1685], ["N", 0.6667, 0.3333, 0.1685], ["N", 0.8333, 0.6667, 0.1685], ["N", 0.8333, 0.1667, 0.1685], ["Ga", 0.0, 0.5, 0.2076], ["Ga", 0.1667, 0.8333, 0.2076], ["Ga", 0.0, 0.0, 0.2076], ["Ga", 0.1667, 0.3333, 0.2076], ["Ga", 0.3333, 0.6667, 0.2076], ["Ga", 0.3333, 0.1667, 0.2076], ["Ga", 0.5, 0.5, 0.2076], ["Ga", 0.6667, 0.8333, 0.2076], ["Ga", 0.5, 0.0, 0.2076], ["Ga", 0.6667, 0.3333, 0.2076], ["Ga", 0.8333, 0.6667, 0.2076], ["Ga", 0.8333, 0.1667, 0.2076], ["N", 0.1667, 0.6667, 0.2204], ["N", 0.3333, 1.0, 0.2204], ["N", 0.1667, 0.1667, 0.2204], ["N", 0.3333, 0.5, 0.2204], ["N", 0.5, 0.8333, 0.2204], ["N", 0.5, 0.3333, 0.2204], ["N", 0.6667, 0.6667, 0.2204], ["N", 0.8333, 1.0, 0.2204], ["N", 0.6667, 0.1667, 0.2204], ["N", 0.8333, 0.5, 0.2204], ["N", 0.0, 0.8333, 0.2204], ["N", 1.0, 0.3333, 0.2204], ["H", 0.3333, 1.0, 0.2408], ["H", 0.1667, 0.1667, 0.2408], ["H", 0.3333, 0.5, 0.2408], ["H", 0.5, 0.8333, 0.2408], ["H", 0.6667, 0.6667, 0.2408], ["H", 0.6667, 0.1667, 0.2408], ["H", 0.8333, 0.5, 0.2408], ["H", 0.0, 0.8333, 0.2408], ["H", 1.0, 0.3333, 0.2408], ["O", 0.3894, 0.0207, 0.7681], ["O", 0.2018, 0.3546, 0.5945], ["Si", 0.8605, 0.5573, 0.8173], ["O", 0.661, 0.0026, 0.8289], ["O", 0.0452, 0.4725, 0.5955], ["Si", 0.8343, 0.7597, 0.7014], ["Si", 0.293, 0.0812, 0.838], ["O", 0.8673, 0.4527, 0.7962], ["O", 0.2707, 0.9808, 0.6782], ["O", 0.3099, 0.2147, 0.7622], ["Si", 0.3256, 0.8145, 0.9527], ["O", 0.198, 0.0546, 0.7235], ["O", 0.9128, 0.1222, 0.8541], ["O", 0.4347, 0.752, 0.8319], ["Si", 0.0938, 0.3708, 0.7175], ["Si", 0.4847, 0.2395, 0.885], ["Ba", 0.1644, 0.2951, 0.871], ["Ba", 0.6543, 0.2037, 0.798], ["O", 0.8923, 0.1729, 0.9631], ["O", 0.6738, 0.3726, 0.5976], ["O", 0.039, 0.0793, 0.5965], ["O", 0.0793, 0.0583, 0.9654], ["O", 0.3628, 0.1577, 0.8088], ["O", 0.6713, 0.006, 0.8817], ["O", 0.7518, 0.8248, 0.6865], ["O", 0.1423, 0.9516, 0.7861], ["Ba", 0.3424, 0.4537, 0.6694], ["O", 0.9521, 0.3191, 0.7348], ["Si", 0.7818, 0.8172, 0.9465], ["O", 0.4149, 0.3195, 0.7127], ["O", 0.8599, 0.1655, 0.7781], ["O", 0.0128, 0.854, 0.6334], ["Si", 0.9718, 0.7175, 0.6172], ["O", 0.643, 0.3669, 0.8776], ["Ba", 0.6802, 0.4038, 0.7221], ["O", 0.1969, 0.2137, 0.6395], ["Si", 0.2677, 0.7084, 0.7171], ["O", 0.8654, 0.5101, 0.8478], ["O", 0.0995, 0.7555, 0.5964], ["Si", 0.2791, 0.2242, 0.7298], ["O", 0.3136, 0.1821, 0.596], ["Ba", 0.9173, 0.3259, 0.6425], ["O", 0.7667, 0.7523, 0.8513], ["Si", 0.1494, 0.831, 0.8053], ["Ba", 0.9416, 0.0063, 0.6541], ["Ba", 0.9093, 0.9263, 0.8847], ["O", 0.1643, 0.0857, 0.8495], ["O", 0.8047, 0.6173, 0.6849], ["O", 0.3497, 0.5942, 0.875], ["O", 0.2306, 0.768, 0.7875], ["Si", 0.3739, 0.5877, 0.8436], ["O", 0.2479, 0.9137, 0.8308], ["O", 0.8491, 0.7426, 0.9649], ["Si", 0.8181, 0.1713, 0.747], ["Si", 0.5697, 0.8538, 0.8141], ["O", 0.9218, 0.5841, 0.6384], ["O", 0.3634, 0.7256, 0.6923], ["O", 0.8063, 0.1574, 0.5975], ["Ba", 0.8631, 0.9056, 0.7657], ["O", 0.6518, 0.817, 0.9627], ["O", 0.1917, 0.4889, 0.6381], ["O", 0.4299, 0.1414, 0.8569], ["O", 0.504, 0.4728, 0.9609], ["Ba", 0.6071, 0.9429, 0.6942], ["Si", 0.1964, 0.5024, 0.607], ["Ba", 0.4649, 0.6129, 0.9253], ["Si", 0.2981, 0.0894, 0.7799], ["O", 0.8003, 0.0364, 0.7311], ["O", 0.7541, 0.2399, 0.8511], ["O", 0.6557, 0.775, 0.8057], ["O", 0.7256, 0.7236, 0.9195], ["O", 0.8202, 0.6506, 0.5984], ["O", 0.391, 0.3046, 0.8946], ["Si", 0.3756, 0.8655, 0.7706], ["Si", 0.7929, 0.3804, 0.8694], ["O", 0.6594, 0.513, 0.6407], ["O", 0.5274, 0.0023, 0.5994], ["O", 0.1743, 0.7885, 0.7165], ["O", 0.1593, 0.314, 0.962], ["O", 0.196, 0.8325, 0.9629], ["O", 0.6838, 0.8793, 0.598], ["Si", 0.6652, 0.6622, 0.8286], ["O", 0.5019, 0.5571, 0.836], ["O", 0.7225, 0.5732, 0.8115], ["O", 0.7991, 0.7123, 0.732], ["O", 0.1779, 0.2957, 0.7312], ["Ba", 0.0959, 0.4702, 0.9302], ["O", 0.2361, 0.479, 0.8278], ["Si", 0.6754, 0.0122, 0.6104], ["O", 0.6982, 0.0291, 0.6424], ["Ba", 0.3069, 0.9857, 0.6309], ["O", 0.3298, 0.7873, 0.9213], ["O", 0.1774, 0.5409, 0.7258], ["O", 0.0619, 0.2054, 0.918], ["Ba", 0.0797, 0.4164, 0.7879], ["O", 0.5363, 0.5173, 0.596], ["Ba", 0.3564, 0.207, 0.9446], ["Si", 0.0161, 0.1464, 0.9487], ["O", 0.5149, 0.8938, 0.7869], ["O", 0.3739, 0.7915, 0.7431], ["O", 0.8824, 0.3999, 0.8955], ["Ba", 0.6803, 0.103, 0.932], ["O", 0.3254, 0.6399, 0.5947], ["O", 0.9956, 0.7151, 0.8126], ["O", 0.9595, 0.502, 0.9627], ["O", 0.6242, 0.2799, 0.9618], ["Ba", 0.4017, 0.8844, 0.8768], ["Si", 0.7862, 0.5208, 0.6595], ["Si", 0.7582, 0.0927, 0.8562], ["O", 0.4859, 0.1329, 0.9066], ["Ba", 0.7619, 0.5056, 0.9353], ["O", 0.6857, 0.1961, 0.7446], ["Si", 0.1883, 0.2049, 0.608], ["Si", 0.168, 0.9235, 0.7027], ["O", 0.0029, 0.8694, 0.6958], ["Si", 0.662, 0.5038, 0.6083], ["O", 0.4676, 0.9552, 0.9633], ["O", 0.0771, 0.3382, 0.6865], ["O", 0.7549, 0.3749, 0.6713], ["O", 0.3187, 0.6711, 0.9647], ["O", 0.8793, 0.976, 0.9356]]}, "structure_after_r2scan": {"lattice_angstrom": [[9.567, 5.524, 0.0], [-9.567, 5.524, 0.0], [0.0, 0.0, 50.035]], "sites_fractional": [["Ga", 0.0051, 0.4987, 0.5609], ["Ga", 0.1567, 0.8218, 0.5615], ["Ga", 0.0028, 0.0111, 0.5612], ["Ga", 0.169, 0.3355, 0.5567], ["Ga", 0.336, 0.6683, 0.5594], ["Ga", 0.3334, 0.1694, 0.5601], ["Ga", 0.5004, 0.5016, 0.5599], ["Ga", 0.6683, 0.8381, 0.5624], ["Ga", 0.5014, 0.0002, 0.5621], ["Ga", 0.6678, 0.3355, 0.5612], ["Ga", 0.8335, 0.6689, 0.5592], ["Ga", 0.8323, 0.1672, 0.5615], ["N", 0.1673, 0.6657, 0.547], ["N", 0.3289, 0.9953, 0.5507], ["N", 0.1695, 0.1692, 0.5462], ["N", 0.3371, 0.5021, 0.5465], ["N", 0.5016, 0.8355, 0.5481], ["N", 0.5011, 0.3337, 0.5476], ["N", 0.6686, 0.6718, 0.5481], ["N", 0.8343, 0.0023, 0.548], ["N", 0.6651, 0.169, 0.5483], ["N", 0.8385, 0.5028, 0.5485], ["N", 0.9993, 0.8391, 0.5491], ["N", 0.9981, 0.3297, 0.5471], ["Ga", 0.1666, 0.6664, 0.5086], ["Ga", 0.3331, 0.9989, 0.5099], ["Ga", 0.1668, 0.1664, 0.508], ["Ga", 0.3345, 0.5008, 0.508], ["Ga", 0.5008, 0.834, 0.5092], ["Ga", 0.5003, 0.3334, 0.5088], ["Ga", 0.6668, 0.6683, 0.509], ["Ga", 0.8334, 0.0003, 0.5093], ["Ga", 0.6665, 0.167, 0.5093], ["Ga", 0.8342, 0.4998, 0.5091], ["Ga", 0.0002, 0.8349, 0.5092], ["Ga", 0.9986, 0.3323, 0.5085], ["N", 0.0, 0.5, 0.4961], ["N", 0.1667, 0.8333, 0.4961], ["N", 0.0, 0.0, 0.4961], ["N", 0.1667, 0.3333, 0.4961], ["N", 0.3333, 0.6667, 0.4961], ["N", 0.3333, 0.1667, 0.4961], ["N", 0.5, 0.5, 0.4961], ["N", 0.6667, 0.8333, 0.4961], ["N", 0.5, 0.0, 0.4961], ["N", 0.6667, 0.3333, 0.4961], ["N", 0.8333, 0.6667, 0.4961], ["N", 0.8333, 0.1667, 0.4961], ["Ga", 0.0, 0.5, 0.4569], ["Ga", 0.1667, 0.8333, 0.4569], ["Ga", 0.0, 0.0, 0.4569], ["Ga", 0.1667, 0.3333, 0.4569], ["Ga", 0.3333, 0.6667, 0.4569], ["Ga", 0.3333, 0.1667, 0.4569], ["Ga", 0.5, 0.5, 0.4569], ["Ga", 0.6667, 0.8333, 0.4569], ["Ga", 0.5, 0.0, 0.4569], ["Ga", 0.6667, 0.3333, 0.4569], ["Ga", 0.8333, 0.6667, 0.4569], ["Ga", 0.8333, 0.1667, 0.4569], ["N", 0.1667, 0.6667, 0.4441], ["N", 0.3333, 1.0, 0.4441], ["N", 0.1667, 0.1667, 0.4441], ["N", 0.3333, 0.5, 0.4441], ["N", 0.5, 0.8333, 0.4441], ["N", 0.5, 0.3333, 0.4441], ["N", 0.6667, 0.6667, 0.4441], ["N", 0.8333, 1.0, 0.4441], ["N", 0.6667, 0.1667, 0.4441], ["N", 0.8333, 0.5, 0.4441], ["N", 0.0, 0.8333, 0.4441], ["N", 1.0, 0.3333, 0.4441], ["Ga", 0.1667, 0.6667, 0.405], ["Ga", 0.3333, 1.0, 0.405], ["Ga", 0.1667, 0.1667, 0.405], ["Ga", 0.3333, 0.5, 0.405], ["Ga", 0.5, 0.8333, 0.405], ["Ga", 0.5, 0.3333, 0.405], ["Ga", 0.6667, 0.6667, 0.405], ["Ga", 0.8333, 1.0, 0.405], ["Ga", 0.6667, 0.1667, 0.405], ["Ga", 0.8333, 0.5, 0.405], ["Ga", 0.0, 0.8333, 0.405], ["Ga", 1.0, 0.3333, 0.405], ["N", 0.0, 0.5, 0.3922], ["N", 0.1667, 0.8333, 0.3922], ["N", 0.0, 0.0, 0.3922], ["N", 0.1667, 0.3333, 0.3922], ["N", 0.3333, 0.6667, 0.3922], ["N", 0.3333, 0.1667, 0.3922], ["N", 0.5, 0.5, 0.3922], ["N", 0.6667, 0.8333, 0.3922], ["N", 0.5, 0.0, 0.3922], ["N", 0.6667, 0.3333, 0.3922], ["N", 0.8333, 0.6667, 0.3922], ["N", 0.8333, 0.1667, 0.3922], ["Ga", 0.0, 0.5, 0.3531], ["Ga", 0.1667, 0.8333, 0.3531], ["Ga", 0.0, 0.0, 0.3531], ["Ga", 0.1667, 0.3333, 0.3531], ["Ga", 0.3333, 0.6667, 0.3531], ["Ga", 0.3333, 0.1667, 0.3531], ["Ga", 0.5, 0.5, 0.3531], ["Ga", 0.6667, 0.8333, 0.3531], ["Ga", 0.5, 0.0, 0.3531], ["Ga", 0.6667, 0.3333, 0.3531], ["Ga", 0.8333, 0.6667, 0.3531], ["Ga", 0.8333, 0.1667, 0.3531], ["N", 0.1667, 0.6667, 0.3403], ["N", 0.3333, 1.0, 0.3403], ["N", 0.1667, 0.1667, 0.3403], ["N", 0.3333, 0.5, 0.3403], ["N", 0.5, 0.8333, 0.3403], ["N", 0.5, 0.3333, 0.3403], ["N", 0.6667, 0.6667, 0.3403], ["N", 0.8333, 1.0, 0.3403], ["N", 0.6667, 0.1667, 0.3403], ["N", 0.8333, 0.5, 0.3403], ["N", 0.0, 0.8333, 0.3403], ["N", 1.0, 0.3333, 0.3403], ["H", 0.3333, 1.0, 0.32], ["H", 0.1667, 0.1667, 0.32], ["H", 0.3333, 0.5, 0.32], ["H", 0.5, 0.8333, 0.32], ["H", 0.6667, 0.6667, 0.32], ["H", 0.6667, 0.1667, 0.32], ["H", 0.8333, 0.5, 0.32], ["H", 0.0, 0.8333, 0.32], ["H", 1.0, 0.3333, 0.32], ["Ga", 0.9921, 0.4997, 0.9982], ["Ga", 0.1662, 0.829, 0.9992], ["Ga", 0.0087, 0.0017, 0.9999], ["Ga", 0.1665, 0.3342, 0.9988], ["Ga", 0.33, 0.6624, 0.0015], ["Ga", 0.3322, 0.166, 0.0105], ["Ga", 0.5007, 0.4975, 0.9969], ["Ga", 0.6626, 0.8297, 0.0], ["Ga", 0.5006, 0.9968, 0.9998], ["Ga", 0.6622, 0.3252, 0.9971], ["Ga", 0.8334, 0.6751, 0.0002], ["Ga", 0.8437, 0.1674, 0.9994], ["N", 0.1621, 0.663, 0.0131], ["N", 0.3341, 0.9978, 0.0132], ["N", 0.167, 0.1704, 0.015], ["N", 0.3348, 0.4976, 0.012], ["N", 0.4985, 0.8311, 0.0134], ["N", 0.5017, 0.3329, 0.0132], ["N", 0.6625, 0.6639, 0.0128], ["N", 0.8363, 0.9959, 0.0121], ["N", 0.6709, 0.1622, 0.0114], ["N", 0.8244, 0.5002, 0.0116], ["N", 0.0059, 0.8354, 0.0129], ["N", 0.0019, 0.3375, 0.0127], ["Ga", 0.1651, 0.6652, 0.0516], ["Ga", 0.3333, 0.9964, 0.0528], ["Ga", 0.1638, 0.1676, 0.0534], ["Ga", 0.3338, 0.4991, 0.0511], ["Ga", 0.5003, 0.8328, 0.052], ["Ga", 0.5043, 0.3375, 0.0523], ["Ga", 0.6658, 0.666, 0.0514], ["Ga", 0.8333, 0.9994, 0.0512], ["Ga", 0.668, 0.1666, 0.0509], ["Ga", 0.8323, 0.5001, 0.0507], ["Ga", 0.0009, 0.8335, 0.0517], ["Ga", 0.0005, 0.3347, 0.0513], ["N", 0.0, 0.5, 0.0647], ["N", 0.1667, 0.8333, 0.0647], ["N", 0.0, 0.0, 0.0647], ["N", 0.1667, 0.3333, 0.0647], ["N", 0.3333, 0.6667, 0.0647], ["N", 0.3333, 0.1667, 0.0647], ["N", 0.5, 0.5, 0.0647], ["N", 0.6667, 0.8333, 0.0647], ["N", 0.5, 0.0, 0.0647], ["N", 0.6667, 0.3333, 0.0647], ["N", 0.8333, 0.6667, 0.0647], ["N", 0.8333, 0.1667, 0.0647], ["Ga", 0.0, 0.5, 0.1038], ["Ga", 0.1667, 0.8333, 0.1038], ["Ga", 0.0, 0.0, 0.1038], ["Ga", 0.1667, 0.3333, 0.1038], ["Ga", 0.3333, 0.6667, 0.1038], ["Ga", 0.3333, 0.1667, 0.1038], ["Ga", 0.5, 0.5, 0.1038], ["Ga", 0.6667, 0.8333, 0.1038], ["Ga", 0.5, 0.0, 0.1038], ["Ga", 0.6667, 0.3333, 0.1038], ["Ga", 0.8333, 0.6667, 0.1038], ["Ga", 0.8333, 0.1667, 0.1038], ["N", 0.1667, 0.6667, 0.1166], ["N", 0.3333, 1.0, 0.1166], ["N", 0.1667, 0.1667, 0.1166], ["N", 0.3333, 0.5, 0.1166], ["N", 0.5, 0.8333, 0.1166], ["N", 0.5, 0.3333, 0.1166], ["N", 0.6667, 0.6667, 0.1166], ["N", 0.8333, 1.0, 0.1166], ["N", 0.6667, 0.1667, 0.1166], ["N", 0.8333, 0.5, 0.1166], ["N", 0.0, 0.8333, 0.1166], ["N", 1.0, 0.3333, 0.1166], ["Ga", 0.1667, 0.6667, 0.1557], ["Ga", 0.3333, 1.0, 0.1557], ["Ga", 0.1667, 0.1667, 0.1557], ["Ga", 0.3333, 0.5, 0.1557], ["Ga", 0.5, 0.8333, 0.1557], ["Ga", 0.5, 0.3333, 0.1557], ["Ga", 0.6667, 0.6667, 0.1557], ["Ga", 0.8333, 1.0, 0.1557], ["Ga", 0.6667, 0.1667, 0.1557], ["Ga", 0.8333, 0.5, 0.1557], ["Ga", 0.0, 0.8333, 0.1557], ["Ga", 1.0, 0.3333, 0.1557], ["N", 0.0, 0.5, 0.1685], ["N", 0.1667, 0.8333, 0.1685], ["N", 0.0, 0.0, 0.1685], ["N", 0.1667, 0.3333, 0.1685], ["N", 0.3333, 0.6667, 0.1685], ["N", 0.3333, 0.1667, 0.1685], ["N", 0.5, 0.5, 0.1685], ["N", 0.6667, 0.8333, 0.1685], ["N", 0.5, 0.0, 0.1685], ["N", 0.6667, 0.3333, 0.1685], ["N", 0.8333, 0.6667, 0.1685], ["N", 0.8333, 0.1667, 0.1685], ["Ga", 0.0, 0.5, 0.2076], ["Ga", 0.1667, 0.8333, 0.2076], ["Ga", 0.0, 0.0, 0.2076], ["Ga", 0.1667, 0.3333, 0.2076], ["Ga", 0.3333, 0.6667, 0.2076], ["Ga", 0.3333, 0.1667, 0.2076], ["Ga", 0.5, 0.5, 0.2076], ["Ga", 0.6667, 0.8333, 0.2076], ["Ga", 0.5, 0.0, 0.2076], ["Ga", 0.6667, 0.3333, 0.2076], ["Ga", 0.8333, 0.6667, 0.2076], ["Ga", 0.8333, 0.1667, 0.2076], ["N", 0.1667, 0.6667, 0.2204], ["N", 0.3333, 1.0, 0.2204], ["N", 0.1667, 0.1667, 0.2204], ["N", 0.3333, 0.5, 0.2204], ["N", 0.5, 0.8333, 0.2204], ["N", 0.5, 0.3333, 0.2204], ["N", 0.6667, 0.6667, 0.2204], ["N", 0.8333, 1.0, 0.2204], ["N", 0.6667, 0.1667, 0.2204], ["N", 0.8333, 0.5, 0.2204], ["N", 0.0, 0.8333, 0.2204], ["N", 1.0, 0.3333, 0.2204], ["H", 0.3333, 1.0, 0.2408], ["H", 0.1667, 0.1667, 0.2408], ["H", 0.3333, 0.5, 0.2408], ["H", 0.5, 0.8333, 0.2408], ["H", 0.6667, 0.6667, 0.2408], ["H", 0.6667, 0.1667, 0.2408], ["H", 0.8333, 0.5, 0.2408], ["H", 0.0, 0.8333, 0.2408], ["H", 1.0, 0.3333, 0.2408], ["O", 0.3734, 0.0135, 0.768], ["O", 0.1949, 0.3513, 0.5951], ["Si", 0.8541, 0.5592, 0.82], ["O", 0.6461, 0.0026, 0.8298], ["O", 0.0366, 0.4683, 0.5958], ["Si", 0.8316, 0.7618, 0.7006], ["Si", 0.287, 0.0838, 0.838], ["O", 0.8597, 0.4532, 0.7992], ["O", 0.2767, 0.9717, 0.6796], ["O", 0.2884, 0.2038, 0.7619], ["Si", 0.3275, 0.815, 0.9526], ["O", 0.1845, 0.0435, 0.7228], ["O", 0.9037, 0.1212, 0.8532], ["O", 0.4238, 0.7505, 0.832], ["Si", 0.0737, 0.3605, 0.7181], ["Si", 0.4748, 0.2388, 0.8856], ["Ba", 0.1553, 0.2952, 0.871], ["Ba", 0.6406, 0.2076, 0.8002], ["O", 0.8869, 0.1689, 0.9635], ["O", 0.6721, 0.3714, 0.5976], ["O", 0.0344, 0.0747, 0.5964], ["O", 0.0756, 0.0565, 0.9656], ["O", 0.3513, 0.1573, 0.8084], ["O", 0.6676, 0.0054, 0.8825], ["O", 0.7509, 0.8309, 0.6864], ["O", 0.1293, 0.9456, 0.7874], ["Ba", 0.3266, 0.4502, 0.6711], ["O", 0.93, 0.3118, 0.7344], ["Si", 0.7794, 0.8154, 0.9467], ["O", 0.3923, 0.315, 0.713], ["O", 0.8423, 0.165, 0.7784], ["O", 0.0145, 0.8506, 0.6335], ["Si", 0.9693, 0.713, 0.6173], ["O", 0.6359, 0.3663, 0.8802], ["Ba", 0.6626, 0.4062, 0.7223], ["O", 0.1843, 0.2067, 0.6399], ["Si", 0.253, 0.6952, 0.7184], ["O", 0.8564, 0.5119, 0.8507], ["O", 0.0959, 0.7502, 0.5964], ["Si", 0.2569, 0.2118, 0.7295], ["O", 0.309, 0.1811, 0.5965], ["Ba", 0.9085, 0.322, 0.6431], ["O", 0.7462, 0.75, 0.8536], ["Si", 0.1418, 0.8294, 0.8068], ["Ba", 0.9235, 0.9947, 0.6505], ["Ba", 0.904, 0.9292, 0.8847], ["O", 0.1574, 0.085, 0.8499], ["O", 0.7898, 0.6138, 0.6848], ["O", 0.3382, 0.5898, 0.8747], ["O", 0.2199, 0.7638, 0.7888], ["Si", 0.3618, 0.5854, 0.8431], ["O", 0.2466, 0.9175, 0.8314], ["O", 0.8467, 0.7405, 0.9651], ["Si", 0.7931, 0.1718, 0.7479], ["Si", 0.5592, 0.8543, 0.8146], ["O", 0.9165, 0.5816, 0.6391], ["O", 0.3485, 0.7054, 0.6939], ["O", 0.8009, 0.153, 0.5978], ["Ba", 0.846, 0.9121, 0.7653], ["O", 0.6502, 0.8148, 0.963], ["O", 0.1813, 0.4864, 0.6385], ["O", 0.4261, 0.1501, 0.8564], ["O", 0.5002, 0.4727, 0.9611], ["Ba", 0.5883, 0.9307, 0.6926], ["Si", 0.1878, 0.4986, 0.6073], ["Ba", 0.4638, 0.6112, 0.9241], ["Si", 0.2829, 0.0826, 0.7799], ["O", 0.7608, 0.0314, 0.7321], ["O", 0.7439, 0.239, 0.8527], ["O", 0.6484, 0.7782, 0.8067], ["O", 0.7238, 0.722, 0.9197], ["O", 0.8179, 0.6491, 0.5986], ["O", 0.3825, 0.3049, 0.8954], ["Si", 0.3629, 0.8604, 0.7712], ["Si", 0.7842, 0.3782, 0.8712], ["O", 0.654, 0.51, 0.6404], ["O", 0.5203, 0.9998, 0.5992], ["O", 0.1608, 0.7763, 0.7168], ["O", 0.1543, 0.3114, 0.9624], ["O", 0.1983, 0.834, 0.963], ["O", 0.677, 0.8757, 0.5983], ["Si", 0.6542, 0.6633, 0.8296], ["O", 0.4896, 0.5549, 0.8354], ["O", 0.7187, 0.5781, 0.8135], ["O", 0.7986, 0.7202, 0.7314], ["O", 0.1475, 0.2737, 0.7313], ["Ba", 0.0947, 0.4692, 0.9305], ["O", 0.2235, 0.4769, 0.8275], ["Si", 0.6668, 0.0087, 0.6103], ["O", 0.6855, 0.0238, 0.6423], ["Ba", 0.3007, 0.9837, 0.6316], ["O", 0.3308, 0.7878, 0.9213], ["O", 0.1622, 0.5289, 0.7281], ["O", 0.0562, 0.2041, 0.9182], ["Ba", 0.0663, 0.4165, 0.7875], ["O", 0.5337, 0.516, 0.5959], ["Ba", 0.3507, 0.2075, 0.9452], ["Si", 0.0109, 0.1435, 0.9488], ["O", 0.5041, 0.8935, 0.7873], ["O", 0.3585, 0.7806, 0.7443], ["O", 0.874, 0.394, 0.8972], ["Ba", 0.6793, 0.11, 0.9316], ["O", 0.318, 0.6359, 0.5951], ["O", 0.993, 0.715, 0.8169], ["O", 0.9582, 0.4994, 0.9629], ["O", 0.6208, 0.2802, 0.9622], ["Ba", 0.3967, 0.8855, 0.8768], ["Si", 0.7787, 0.5181, 0.6597], ["Si", 0.7495, 0.0917, 0.8565], ["O", 0.4706, 0.1263, 0.9065], ["Ba", 0.7584, 0.5046, 0.9355], ["O", 0.6698, 0.2104, 0.7477], ["Si", 0.1818, 0.2017, 0.6083], ["Si", 0.1614, 0.9136, 0.7023], ["O", 0.9996, 0.8611, 0.6933], ["Si", 0.6593, 0.5023, 0.6081], ["O", 0.4697, 0.9553, 0.9635], ["O", 0.0629, 0.3375, 0.6869], ["O", 0.7457, 0.3724, 0.6718], ["O", 0.3187, 0.671, 0.9648], ["O", 0.8769, 0.9741, 0.9358]]}, "definitions": "The barrier for holes is the channel's valence edge less the insulator's, and that for electrons is the insulator's conduction edge less the channel's. By our own rule, the glass's valence edge passes over one filled level for every 20 anions, which in oxides usually puts it 0.2 to 0.7 eV under the highest, and with nitrogen can put it further. Its conduction edge passes over up to as many empty levels that are spread over fewer than ten atoms.", "run_times": ["r²SCAN and HSE06 on the channel's crystal (4 atoms): 11 s on 16 vCPUs (Intel Xeon).", "melt, quench and vibrations of the glass with PET-MAD, 6 runs (104 atoms): 977 to 2,021 s each on 4 vCPUs (AMD EPYC, Intel Xeon).", "r²SCAN relaxation of the glass in the DFT code, 6 runs (104 atoms): 149 to 1,485 s each on 16 vCPUs (AMD EPYC, Intel Xeon).", "levels of the glass in the DFT code, once with HSE06 and twice with dielectric-dependent PBE0, 6 runs (104 atoms): 160 to 282 s each on 16 vCPUs (AMD EPYC).", "melt and quench of the insulator on the channel with PET-MAD, 10 runs (289 atoms): 1,149 to 2,038 s each on 16 vCPUs (AMD EPYC).", "r²SCAN relaxation of the stack in the DFT code, 10 runs (379 atoms): 399 to 602 s each on 16 vCPUs (AMD EPYC)."]}